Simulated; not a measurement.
{"formula": "PrAlH6", "space_group": "R-3m", "property": "Seebeck coefficient against doping and temperature", "of": {"carriers": "electrons"}, "method": {"name": "Boltzmann equation at a constant relaxation time, on HSE06's bands without spin–orbit coupling, as our own script fitted them to its levels and r²SCAN's", "program": "Our DFT code and BoltzTraP2 26.3.1", "known_error": "In our only tests with gaps over 1 eV in r²SCAN, on three oxides and TiCoSb, whose gaps reach 2.2 eV, it fell short of all 14 measured coefficients, typically by a third. Those tests were with spin–orbit coupling."}, "notes": ["BoltzTraP2 interpolated the bands from 521 k-points that symmetry leaves distinct, and misses further points near the edges by about 1 meV.", "Each mass is that of one parabolic band with as many electrons and the same conductivity or Seebeck coefficient.", "The values without an axis are for grains of all orientations side by side.", "While one sign of carrier conducts, the coefficient depends on how the relaxation time changes with energy, and not on its length. The second set of values has scattering in proportion to the density of states, which in doped crystals missed measurements by more, nearly always falling short, and sometimes had the wrong sign.", "Doping only moves the Fermi level in the static crystal's bands, which is crude at 10²¹ per cm³. Phonon drag and polarons are left out, and whether the crystal can be so doped or so heated isn't calculated.", "The remaining notes are on the crystal's structure and ground state.", "Pr is calculated as trivalent, with its 4f electrons held in the core, so their moment and levels are left out. Its PAW file is pslibrary's, regenerated with an added f projector that was set by agreement with VASP.", "The gap in r²SCAN is usually too narrow, but the 4f levels that are left out, above all Pr's and Tb's, can really lie inside a wide gap, and make the real one narrower still."], "caution": "Some of these results are doubtful; see the notes after them.", "structure": {"cell": {"a": 6.474, "c": 6.234}, "sites": [["Pr", "3a", 0, 0, 0], ["Al", "3b", 0, 0, 0.5], ["H", "18h", 0.1186, 0.8814, 0.6747]], "relaxed_in": "r²SCAN", "starting_structure": "a calculated one from the Materials Project"}, "values": {"net_doping_per_cm3": [1e+18, 1e+19, 1e+20, 1e+21], "seebeck_coefficient_microvolt_per_K": {"300 K": [-375, -195, -114, -42], "600 K": [-539, -349, -198, -81], "900 K": [-637, -441, -261, -117]}, "seebeck_coefficient_with_scattering_by_density_of_states_microvolt_per_K": {"300 K": [-307, -126, -7, -17], "600 K": [-409, -216, -68, -35], "900 K": [-490, -295, -127, -52]}, "seebeck_coefficient_by_axis_microvolt_per_K": {"a": {"300 K": [-373, -193, -109, -41], "600 K": [-532, -342, -192, -80], "900 K": [-630, -434, -255, -115]}, "c": {"300 K": [-390, -216, -141, -45], "600 K": [-582, -390, -226, -88], "900 K": [-670, -473, -285, -125]}}, "conductivity_over_relaxation_time_1e18_per_ohm_m_s": {"300 K": [0.093, 0.91, 8.2, 69], "600 K": [0.084, 0.83, 7.8, 67], "900 K": [0.077, 0.77, 7.4, 65]}, "conductivity_over_relaxation_time_by_axis_1e18_per_ohm_m_s": {"a": {"300 K": [0.12, 1.2, 10, 81], "600 K": [0.11, 1.1, 9.8, 80], "900 K": [0.096, 0.95, 9.1, 77]}, "c": {"300 K": [0.03, 0.31, 3.8, 43], "600 K": [0.036, 0.36, 4.0, 42], "900 K": [0.039, 0.39, 4.1, 41]}}, "fermi_level_above_the_conduction_band_bottom_eV": {"300 K": [-0.04, 0.03, 0.15, 0.37], "600 K": [-0.16, -0.04, 0.11, 0.36], "900 K": [-0.32, -0.14, 0.06, 0.34]}, "conductivity_mass_in_electron_masses": {"300 K": [0.3, 0.31, 0.34, 0.41], "600 K": [0.34, 0.34, 0.36, 0.42], "900 K": [0.37, 0.37, 0.38, 0.43]}, "seebeck_mass_in_electron_masses": {"300 K": [0.4, 0.43, 0.91, 1.4], "600 K": [0.71, 0.75, 1.0, 1.4], "900 K": [1.0, 1.0, 1.1, 1.5]}, "highest_power_factor_over_relaxation_time_1e10_W_per_m_K2_s": {"300 K": 14, "600 K": 45, "900 K": 89}, "doping_at_that_power_factor_per_cm3": {"300 K": 3e+20, "600 K": 6e+20, "900 K": 1e+21}, "seebeck_coefficient_at_that_power_factor_microvolt_per_K": {"300 K": -78, "600 K": -101, "900 K": -117}, "with_a_coefficient_of_at_least_100_microvolt_per_K": {"highest_power_factor_over_relaxation_time_1e10_W_per_m_K2_s": {"300 K": 13}, "doping_at_that_power_factor_per_cm3": {"300 K": 2e+20}, "seebeck_coefficient_at_that_power_factor_microvolt_per_K": {"300 K": -100}}, "gap_of_these_bands_eV": 2.98}, "ground_state": {"method": "r²SCAN", "program": "our DFT code", "energy_above_hull_meV_per_atom": 0, "magnetic_order_without_4f_moments": "none"}, "notes_on_the_results": {"notes": ["The bands are r²SCAN's, corrected by a fit to HSE06's own levels at 62 k-points. Near the edges the fit misses a point that is left out of it by about 1 meV, on average.", "The bands have a gap of 2.98 eV, against a gap of 2.50 eV in r²SCAN. The 4f electrons of Pr are held in the core. That leaves out their moments, which would scatter the carriers, and their levels, which may lie in the gap and trap them.", "Within 0.3 eV of their bottom, the conduction bands have minima at Γ (one valley) and at the zone-boundary point k = (0.5, 0.5, 0) (3 valleys, 0.13 eV higher). Here k is in the reciprocal axes of the conventional cell. Valleys with a barrier of under 15 meV between them count as one.", "These bands leave out spin–orbit coupling, which our DFT code can't give with the PAW files that we made to hold 4f in the core. It would change the coefficient wherever it splits or moves a band's edge. In VASP's r²SCAN, the bands have a gap of 2.50 eV with it, and a gap of 2.52 eV without.", "The highest power factor is sought among the dopings of 10¹⁷ to 10²¹ per cm³ that give the coefficient the carriers' own sign, and leave the Fermi level within 0.5 eV of the gap. At 900 K it is still rising at one of those limits. At 300 K its coefficient is under 100 μV/K in size, so the carriers' own conduction of heat would leave a poor thermoelectric."]}, "run_times": {"this_property": ["Our DFT code, r²SCAN single point with band energies, 5 runs (8 atoms, 128 k-points): from 6 s (bands at 14 k-points) to 12 s (bands at 229 k-points) on 4 vCPUs, summing to 39 s.", "Gaussian-process model of a hybrid's correction to the bands, 3 runs: 1 to 2 s each on 4 vCPUs (Intel Xeon), summing to 5 s.", "Our DFT code, HSE06 single point with band energies, 2 runs (8 atoms, 80 k-points, light settings): 67 s (bands at 20 k-points) and 79 s (bands at 28 k-points) on 16 vCPUs (AMD EPYC).", "BoltzTraP2, band interpolation and Boltzmann transport (8 atoms, 4 bands, 521 irreducible k-points): 7 s on 4 vCPUs (Intel Xeon).", "BoltzTraP2, band interpolation and search for valleys (8 atoms, 4 bands, 521 irreducible k-points): 4 s on 4 vCPUs (Intel Xeon).", "Together these used 43 vCPU-minutes."]}}